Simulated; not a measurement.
{"title": "On ZnF₂(110), Zn(C₂H₅)₂ hands one C₂H₅ to one Zn atom, and leaves with one of the surface's halogen atoms", "sort": "barrier of a ligand exchange", "process": "A model of a step in thermal atomic layer etching. Materials and reagents are varied systematically, so this pair needn't be a known or workable etch.", "equation": "F* + Zn(C₂H₅)₂ → C₂H₅* + ZnF(C₂H₅)", "notation": "A star marks what is bound to the surface. Each gas is the one written molecule, though some would condense or form dimers, as those of Al and Ga do strongly.", "surface": "ZnF₂(110). The reacting atom is one of the top Zn atoms, chosen for its low coordination. It starts with 5 F as neighbours, of which no F is terminal. Only paths that hand the ligand to that atom were searched.", "series": [{"series": "On fluorides and fluorinated surfaces, Zn(C₂H₅)₂ hands one C₂H₅ to a metal atom, and leaves with one of the surface's halogen atoms", "what_changes": "the surface", "here": "ZnF₂(110)"}, {"series": "On the (110) face of a rutile difluoride, Zn(C₂H₅)₂ hands one C₂H₅ to a metal atom, and leaves with one of the surface's halogen atoms", "what_changes": "the compound", "here": "ZnF₂"}, {"series": "On ZnF₂(110), ZnL₂ hands one L to one Zn atom, and leaves with one of the surface's halogen atoms", "what_changes": "the ligand L", "here": "C₂H₅"}], "method": {"slab": "The slab was cut from the crystal, at r²SCAN+rVV10's lattice, as a stoichiometric and nonpolar one whose ending the learned potential PET-MAD chose. Both its sides were relaxed in r²SCAN+rVV10 before its lowest atoms were held. For this record DFT relaxed all but the 40 held atoms of the slab's 144 (Zn₄₈F₉₆), in a periodic cell of 13.24 by 14.13 Å at 62° (1.65 nm²) that is 27.5 Å high.", "dft": "Plane-wave PAW DFT, with a cutoff of 570 eV (around which the plane waves fade out), the Γ point alone, Gaussian smearing of 0.02 eV and a dipole correction. Each gas is one molecule in a box, at the same cutoff. Structures were converged on r²SCAN+rVV10's own forces, to 0.03 eV/Å unless a doubt says otherwise, by our optimiser, in which a learned potential only chooses the next point. Each energy is then a single point with a search for lower electronic states, magnetic ones included. The values in HSE06-D3(BJ), rev-vdW-DF2, RPBE and ωB97M-V are such single points on r²SCAN+rVV10's structures, and not those methods' own minima or saddles. RPBE has no dispersion term, so can put a state that dispersion binds, as it does a large adsorbed molecule, far too high.", "search": "Paths were searched with the potential PET-MAD (PET-MAD-S 1.6, learned from r²SCAN without spin), with D3(BJ) added. From 32 choices of reacting atoms it relaxed 390 poses with the bonds half made, tried to climb from 67 of them to saddles, and drove the bonds from 78 other starts, and found 112 paths, repeats included. The choices were of these sorts: Zn goes to a bridging F that isn't bonded to that Zn atom; Zn goes to a bridging F of the same Zn atom. 5 of the lowest paths were then tried in the DFT run that was kept. A path, or another reaction altogether, may exist. Where a path's products lie above its saddle, it was ranked mostly by their energy in the potential.", "warnings": "The optimiser's points go through the program's interface for dynamics, which can warn of a trajectory's energy whenever the search jumps to an unrelated structure. A real change of electronic state at a given structure shows against its single point, and is then listed as a doubt."}, "known_errors": ["This sort missed our check against the temperatures at which chlorosilanes begin to exchange Cl for F on fluoride powders, which tests only an order. Over 14 cases, the path's highest point over the free reagent in r²SCAN+rVV10 put 16 of 22 like pairs (73%) in the measured order, where the mark was 75% and chance gives 50%. No other reagent or sort of surface was tested. Si(CH₃)₄, which doesn't react, lay above SiCl₄ on 5 of the 5 fluorides that have both values, where the mark was 5 of 6. No single step's measured barrier was found.", "A search with twice the effort and another seed led DFT to a highest saddle or a product over 0.1 eV lower in 8 of 28 repeated cases (by up to 1.19 eV), and to another sort of outcome in 3. On bare oxides alone, it found a lower one in 4 of 7. A finer k-mesh changed 14 cases' energies by 0.003 eV on average (0.4% of their mean size), and by at most 0.01.", "Molecules and crystals passed our check of the changes between like cases, against measured or tabulated enthalpies, which include the vibrations that these energies lack. r²SCAN+rVV10's mean errors, with their shares of the enthalpies' mean size, were 0.17 eV (5%) for 19 sublimations of halides, 0.10 eV (9%) for 13 gaseous dimers and adducts, 0.31 eV (33%) for 9 gas reactions that each exchange two to four F for Cl (half of it from InF₃ alone) and 0.33 eV (35%) for 4 reactions that form gaseous acetylacetonates. In the first two groups its values mostly lie above the enthalpies. On r²SCAN+rVV10's structures the four shares were 4, 8, 50 and 52% in HSE06-D3(BJ); 11, 10, 39 and 46% in rev-vdW-DF2; 43, 42, 41 and 53% in RPBE; 4, 5, 35 and 24% in ωB97M-V.", "Energies are electronic ones, extrapolated to no smearing, with no zero-point, thermal or entropy terms and no spin–orbit coupling. They hold for this slab and coverage, and the slab's size wasn't varied for this case.", "No deeper bound state was searched for in this case."], "reacting_bonds": {"where_the_product's_search_began": "Zn goes to a bridging F that isn't bonded to that Zn atom", "bonds_to_form": ["C153–Zn43", "Zn145–F131"], "bonds_to_break": ["Zn145–C153"], "bonds_free_to_break_or_stay": ["F131–Zn24", "F131–Zn26"]}, "outcome": "No path for this step was found, so the barrier is unknown. The search ended thus: “The search hadn't ended after 540 DFT calculations.” The product is the lowest that a separate search with the potential found, relaxed by DFT.", "values": [{"quantity": "barrier", "definition": "No path was found.", "eV": null}, {"quantity": "adsorption energy", "definition": "The energy of the adsorbed complex less that of the reactants apart. It's negative where the gas binds, before it reacts. Only places near the reacting sites were searched.", "eV": {"r²SCAN+rVV10": -1.16, "HSE06-D3(BJ)": -0.93, "rev-vdW-DF2": -0.72, "RPBE": 0.62, "ωB97M-V": -1.03}, "agreement": "The slab's 4 methods with dispersion agree on the sign, and span 0.44 eV, or 38% of r²SCAN+rVV10's value. RPBE, without dispersion, has the opposite sign to r²SCAN+rVV10."}, {"quantity": "reaction energy", "definition": "The energy of the products apart less that of the reactants apart. It's negative where the step releases energy.", "eV": {"r²SCAN+rVV10": 0.85, "HSE06-D3(BJ)": 0.9, "rev-vdW-DF2": 0.72, "RPBE": 1.15, "ωB97M-V": 0.91}, "agreement": "The slab's 4 methods with dispersion agree on the sign, and span 0.19 eV, or 22% of r²SCAN+rVV10's value. RPBE, without dispersion, has the same sign as r²SCAN+rVV10."}], "notes": ["DFT also converged a saddle of a proposed path, at -0.99 eV from the reactants apart, which isn't on the path that is given."], "states": {"about": "All of these are r²SCAN+rVV10's, unless a key names another method. An atom's number is its place in the cell, and a bonded neighbour is any atom within about 1.3 times the sum of the covalent radii, which at a saddle can be a mere contact. Energies count from the surface before the step, with any arriving gas far away. Stiff vibrations are the harmonic ones above 1300 cm⁻¹, of the atoms around the reacting bonds alone. A slab's gap and edges are those of the whole thin slab at its k-points, surface states and underside included, so they aren't the material's own. Where a molecule has no bound empty level, its LUMO is a state of its box. The dipole is the whole cell's, and is positive where its positive end is on top.", "in_order": [{"state": "the surface before the step", "is": "a minimum", "lengths_Å": {"F131–Zn24": 1.93, "F131–Zn26": 1.93}, "bonded_neighbours_Å": {"Zn24": "F131 1.93, F130 1.93, F100 2.08, F99 2.09, F98 2.12, F101 2.12", "Zn26": "F132 1.93, F131 1.93, F103 2.08, F102 2.09, F101 2.12, F116 2.12", "Zn43": "F87 1.96, F100 2.00, F97 2.00, F120 2.00, F123 2.00", "F131": "Zn24 1.93, Zn26 1.93"}, "bader_charges_e": {"Zn24": 1.52, "Zn26": 1.52, "Zn43": 1.52, "F131": -0.75}, "gap_eV": {"r²SCAN+rVV10": 3.8, "HSE06-D3(BJ)": 5.56}, "band_edges_from_the_vacuum_eV": {"r²SCAN+rVV10": {"highest_filled": -8.33, "lowest_empty": -4.53}, "HSE06-D3(BJ)": {"highest_filled": -9.63, "lowest_empty": -4.06}}, "dipole_e_Å": -0.01}, {"state": "the arriving gas", "is": "a molecule of ZnC₄H₁₀", "lengths_Å": {"Zn145–C153": 1.93}, "stiff_vibrations_per_cm": [1443, 3006, 3036], "bonded_neighbours_Å": {"Zn145": "C146 1.93, C153 1.93", "C153": "H155 1.10, H156 1.10, C154 1.53, Zn145 1.93"}, "bader_charges_e": {"Zn145": 0.78, "C153": -0.31}, "homo_lumo_gap_eV": {"r²SCAN+rVV10": 5.2, "HSE06-D3(BJ)": 5.56}}, {"state": "the adsorbed complex", "is": "a minimum off the path, the lowest that was found with the gas whole, which may lie at another site", "energy_eV": -1.16, "lengths_Å": {"Zn145–C153": 1.96, "H157–Zn27": 2.05, "Zn145–F135": 2.38}, "stiff_vibrations_per_cm": [1437, 2952, 3050], "bonded_neighbours_Å": {"Zn27": "F99 2.01, F102 2.01, F63 2.01, F124 2.03, F66 2.04", "F135": "Zn40 1.98, Zn38 1.99", "Zn145": "C146 1.96, C153 1.96", "C153": "H155 1.09, H156 1.10, C154 1.53, Zn145 1.96", "H157": "C154 1.11"}, "bader_charges_e": {"Zn27": 1.5, "F135": -0.78, "Zn145": 0.9, "C153": -0.28, "H157": -0.07, "sum over the atoms from the gas": 0.12}, "gap_eV": {"r²SCAN+rVV10": 1.75, "HSE06-D3(BJ)": 2.71}, "dipole_e_Å": 0.26}, {"state": "the surface after the step", "is": "a minimum", "lengths_Å": {"C153–Zn43": 1.96}, "stiff_vibrations_per_cm": [1447, 3041, 3096], "bonded_neighbours_Å": {"Zn24": "F130 1.91, F100 1.95, F98 1.97, F101 2.03, F99 2.06", "Zn26": "F132 1.91, F116 1.97, F101 1.97, F103 2.02, F102 2.05", "Zn43": "C153 1.96, F123 2.11, F87 2.14, F120 2.15, F97 2.30", "C153": "H155 1.09, H156 1.09, C154 1.53, Zn43 1.96"}, "bader_charges_e": {"Zn24": 1.51, "Zn26": 1.51, "Zn43": 1.19, "C153": -0.27}, "gap_eV": {"r²SCAN+rVV10": 1.76, "HSE06-D3(BJ)": 2.77}, "band_edges_from_the_vacuum_eV": {"r²SCAN+rVV10": {"highest_filled": -6.09, "lowest_empty": -4.33}, "HSE06-D3(BJ)": {"highest_filled": -6.65, "lowest_empty": -3.88}}, "dipole_e_Å": 0.19, "other_bonds_since_the_reactants": "Zn43–F100 parted"}, {"state": "the leaving gas", "is": "a molecule of ZnC₂H₅F", "lengths_Å": {"Zn145–F131": 1.74}, "bonded_neighbours_Å": {"F131": "Zn145 1.74", "Zn145": "F131 1.74, C146 1.90"}, "bader_charges_e": {"F131": -0.72, "Zn145": 0.99}, "homo_lumo_gap_eV": {"r²SCAN+rVV10": 6.21, "HSE06-D3(BJ)": 6.72}}]}, "structures": {"about": "Positions in Å of the reacting groups and the atoms that hold them, with the vacuum along +z. The minima and saddles are r²SCAN+rVV10's. The slab is periodic in its plane, so two bonded atoms may be printed a cell apart.", "the surface before the step": "Zn24 13.30 7.80 13.99; Zn26 13.30 10.92 13.99; Zn43 9.98 6.24 13.81; F87 9.83 6.24 11.85; F97 11.22 4.68 13.88; F98 13.40 6.24 12.56; F99 15.39 7.80 14.12; F100 11.22 7.80 13.88; F101 13.40 9.36 12.56; F102 15.39 10.92 14.12; F103 11.22 10.92 13.88; F116 13.39 12.49 12.56; F120 8.77 4.68 14.12; F123 8.77 7.80 14.12; F130 13.21 6.24 15.12; F131 13.21 9.36 15.12; F132 13.21 12.48 15.12", "the surface after the step": "Zn24 13.22 7.64 13.75; Zn26 13.27 11.10 13.71; Zn43 9.86 6.18 14.17; F87 9.94 6.32 12.03; F97 11.31 4.51 13.50; F98 13.45 6.16 12.47; F99 15.25 7.86 14.10; F100 11.38 8.15 14.12; F101 13.37 9.40 12.73; F102 15.27 10.88 14.10; F103 11.26 10.98 13.92; F116 13.37 12.63 12.48; F120 8.60 4.54 13.58; F123 8.71 7.92 13.89; F130 13.23 6.23 15.04; F132 13.23 12.45 15.07; C153 10.06 5.65 16.05; C154 9.98 4.13 16.25; H155 11.01 6.02 16.44; H156 9.25 6.13 16.61; H157 10.04 3.83 17.30; H158 10.84 3.61 15.79; H159 9.02 3.72 15.90"}, "run_times": ["search for a molecule's low forms with the learned potential OrbMol-v2, 2 runs (9 to 15 atoms): 17 to 43 s each on 8 vCPUs (AMD EPYC, Intel Xeon).", "search for the step's paths with the learned potential PET-MAD and D3(BJ), 2 runs (159 atoms): 7,154 to 16,433 s each on 16 vCPUs (AMD EPYC, Intel Xeon).", "r²SCAN+rVV10 relaxation, with the learned potential PET-MAD choosing the steps, 13 runs (144 to 159 atoms): 42 to 440 s each on 16 vCPUs (AMD EPYC, AMD EPYC 9755, Intel Xeon, Intel Xeon 6975P-C).", "r²SCAN+rVV10 single point, with a search for lower electronic states, 13 runs (144 to 159 atoms): 76 to 356 s each on 16 vCPUs (AMD EPYC, AMD EPYC 9755, Intel Xeon, Intel Xeon 6975P-C).", "r²SCAN+rVV10 relaxation of a molecule in the DFT code, with the learned potential PET-MAD choosing the steps, 3 runs (9 to 15 atoms): 20 to 74 s each on 8 vCPUs (AMD EPYC, AMD EPYC 9755, Intel Xeon).", "r²SCAN+rVV10 single point of a molecule in the DFT code, with a search for lower electronic states, 5 runs (9 to 15 atoms): 27 to 74 s each on 8 vCPUs (AMD EPYC, AMD EPYC 9755, Intel Xeon).", "r²SCAN+rVV10 search for saddles and their ends in the DFT code, with the learned potential PET-MAD choosing the steps, 2 runs (159 atoms): 20,136 to 20,962 s each on 16 vCPUs (Intel Xeon, Intel Xeon 6975P-C).", "search for the lowest product with the learned potential PET-MAD and D3(BJ) (159 atoms): 629 s on 16 vCPUs (AMD EPYC).", "rev-vdW-DF2 single point of a molecule in the DFT code, with a search for lower electronic states, 4 runs (9 to 15 atoms): 27 to 80 s each on 8 vCPUs (AMD EPYC, Intel Xeon).", "RPBE single point of a molecule in the DFT code, with a search for lower electronic states, 4 runs (9 to 15 atoms): 18 to 46 s each on 8 vCPUs (AMD EPYC, Intel Xeon).", "HSE06-D3(BJ) single point of a molecule in the DFT code, with a search for lower electronic states, 2 runs (9 to 15 atoms): 78 to 109 s each on 8 vCPUs (Intel Xeon).", "ωB97M-V single point of a molecule in the DFT code, with a search for lower electronic states, 2 runs (9 to 15 atoms): 191 to 236 s each on 8 vCPUs (Intel Xeon).", "rev-vdW-DF2 single point, with a search for lower electronic states, 6 runs (144 to 159 atoms): 45 to 257 s each on 16 vCPUs (AMD EPYC, Intel Xeon, Intel Xeon 6975P-C, Intel Xeon Platinum 8375C).", "RPBE single point, with a search for lower electronic states, 6 runs (144 to 159 atoms): 37 to 184 s each on 16 vCPUs (AMD EPYC, AMD EPYC 9755, Intel Xeon, Intel Xeon 6975P-C).", "HSE06-D3(BJ) single point, with a search for lower electronic states, 4 runs (144 to 159 atoms): 18 to 28 s each on one H100.", "ωB97M-V single point, with a search for lower electronic states, 2 runs (144 atoms): 36 to 44 s each on one H200.", "ωB97M-V single point, with a search for lower electronic states, 3 runs (150 to 159 atoms): 47 to 50 s each on one H100.", "r²SCAN+rVV10 force constants by finite differences in the DFT code, 4 runs (144 to 159 atoms): 563 to 1,759 s each on 16 vCPUs (AMD EPYC 9755, Intel Xeon 6975P-C).", "r²SCAN+rVV10 force constants by finite differences in the DFT code, 2 runs (9 to 15 atoms): 78 to 152 s each on 8 vCPUs (AMD EPYC 9755).", "HSE06-D3(BJ) single point, with a search for lower electronic states (144 atoms): 18 s on one H200.", "search for low forms with the learned potential PET-MAD and D3(BJ) (150 atoms): 2,069 s on 16 vCPUs (AMD EPYC).", "HSE06-D3(BJ) single point, with a search for lower electronic states (150 atoms): 577 s on 16 vCPUs (AMD EPYC).", "ωB97M-V single point, with a search for lower electronic states (150 atoms): 2,278 s on 16 vCPUs (Intel Xeon).", "r²SCAN+rVV10 relaxation of a molecule in the DFT code, with the learned potential OrbMol-v2 choosing the steps, 2 runs (9 to 15 atoms): 21 s each on 16 vCPUs (AMD EPYC).", "HSE06-D3(BJ) single point of a molecule in the DFT code, with a search for lower electronic states, 2 runs (9 to 15 atoms): 10 to 13 s each on one H200.", "ωB97M-V single point of a molecule in the DFT code, with a search for lower electronic states, 2 runs (9 to 15 atoms): 15 to 20 s each on one H200."]}